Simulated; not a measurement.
{"formula": "Zn2TeSe", "space_group": "P3m1", "property": "point defect", "of": {"defect": "F on Se's site"}, "method": {"name": "r²SCAN+rVV10 supercell at one k-point, searched from several starting structures in PBEsol, corrected for its size, and set against HSE06's band edges", "program": "VASP 6.6.1, with our DFT code for the band edges and the permittivity, and pydefect 0.10.1 for the correction"}, "notes": ["Charges from +1 to −1 were calculated, in a supercell of 48 atoms whose images lie 10.7 Å apart. There, at one mean-value k-point, away from Γ, VASP relaxed eleven defect structures with PBEsol, and then, with r²SCAN+rVV10, the best at each charge that the defect held. A relaxation stops, often at its first step in the second functional, once it is predicted to gain under 4 meV more in the first or 8 meV in the second, and that gain is counted. One that runs out of steps may have up to 50 meV left. The size correction (after Kumagai and Oba) uses a static permittivity of 9.7 to 10.1 by axis.", "F₂ is taken as no richer than at 1000 K and 1 bar, and all else is at 0 K.", "Only the nearest neighbours are listed, so longer bonds may be left out.", "The remaining notes are on the crystal's structure and ground state.", "Without spin–orbit coupling, a narrow gap in r²SCAN+rVV10 of a compound of Sb, Te, Hg or Tl can be too wide as well as too narrow.", "With spin–orbit coupling a gap in r²SCAN+rVV10 is usually too narrow, so it needn't be nearer the real one than the gap without."], "caution": "Some of these results are doubtful; see the notes after them.", "structure": {"cell": {"a": 4.139, "c": 6.809}, "sites": [["Zn", "1a", 0, 0, 0], ["Zn", "1b", "1/3", "2/3", 0.4679], ["Te", "1a", 0, 0, 0.613], ["Se", "1b", "1/3", "2/3", 0.1092]], "relaxed_in": "r²SCAN+rVV10", "starting_structure": "a calculated one from the Alexandria database"}, "values": {"host_band_gap_eV": 1.5, "stable_charges": [1, -1], "transition_levels": [{"charges": "+1/-1", "above_valence_band_eV": 1.16, "below_conduction_band_eV": 0.34}], "formation_energy_with_fermi_level_at_valence_band_top_eV": {"+1": 0.66, "-1": 2.99}, "formation_energy_with_fermi_level_in_mid_gap_eV": 1.41, "growth_for_these_energies": {"favours_the_defect": "most", "chemical_potentials_from_elements_at_0_K_eV": {"F": -3.93, "Se": -1.66}, "in_equilibrium_with": ["the phases into which the crystal would decompose, in its place", "elemental Zn", "solid ZnSe from the Materials Project", "solid ZnF₂ from the Materials Project"]}}, "ground_state": {"method": "r²SCAN+rVV10", "program": "our DFT code", "energy_above_hull_meV_per_atom": 36, "magnetic_order": "none"}, "notes_on_the_results": {"notes": ["Aligned by the mean electrostatic potential, HSE06's valence-band top lies 0.26 eV below r²SCAN+rVV10's, and its conduction-band bottom 0.25 eV above r²SCAN+rVV10's, whose gap is 0.99 eV with the supercell's settings. These values leave out spin–orbit coupling, which narrows the ground state's gap by 0.26 eV. Unless it is said below, a deep level stays put while those edges move, so its depth changes by that edge's shift.", "The level (+1/−1) takes more than one electron at once (negative U), and there the charge 0 lies 0.32 eV higher by a hydrogen-like estimate.", "At a charge of +1, it has 2 Zn at 2.00 Å, where Se had 4 Zn at 2.44 to 2.50 Å (of which 2 Zn are now 3.63 to 3.68 Å away), and lies 0.8 Å off the site. At a charge of −1, it has 3 Zn at 2.04 to 2.53 Å, where Se had 4 Zn at 2.44 to 2.50 Å (of which 1 Zn is now 3.23 Å away), and lies 1.3 Å off the site, and one Zn atom has moved 0.9 Å towards the defect's site.", "These energies put the crystal 36 meV per atom above its competing phases of other formulas, so it is taken as level with them, which narrows the chemical potentials' range or fixes them.", "The remaining notes are on the crystal's structure and ground state.", "Another structure of this formula, one from Alexandria in space group I-42d, lies 22 meV per atom below the crystal."], "on_the_method": {"known_error": "Twenty donors' levels were 0.15 eV from measured ones on average, but the seven deeper than 0.1 eV were 0.4 off and the worst 1.4; formation energies were 0.5 eV off for Schottky and Frenkel pairs, nearly all in halides, and a like calculation of neutral oxygen vacancies was 0.8 eV off."}}, "run_times": {"this_property": ["Our DFT code, r²SCAN single point, 2 runs (4 atoms): 5 s (144 k-points) and 7 s (450 k-points) on 4 vCPUs (AMD EPYC).", "Our DFT code, r²SCAN single point with band energies, 2 runs (4 atoms, 144 k-points): 5 s (bands at 4 k-points) and 9 s (bands at 82 k-points) on 4 vCPUs (AMD EPYC).", "Our DFT code, HSE06 single point (4 atoms, 196 k-points): 19 s on 16 vCPUs (AMD EPYC).", "Our DFT code, r²SCAN single point with band energies (4 atoms, 240 k-points, bands at 4 k-points): 5 s on 4 vCPUs (AMD EPYC).", "Our DFT code, r²SCAN DFPT Γ-point phonons, permittivity and Born charges with their ground state (4 atoms, 288 k-points, 972-point k-mesh for the density and further k-points of its own for the field's response): 25 s on 16 vCPUs (AMD EPYC).", "pydefect, finite-size charge corrections, 10 runs: 2 s each on 4 vCPUs (AMD EPYC), summing to 20 s.", "Its runs, timed or not, include those on the perfect crystal, and any on an element, but not those behind its hull of competing phases."]}}